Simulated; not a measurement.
{"film": "amorphous In–Ga–Zn oxide (In:Ga:Zn = 1:1:2)", "defect": "a doubly ionised oxygen vacancy", "series": "Oxygen vacancies in whole cells of amorphous In–Ga–Zn oxides, from film to film", "method": "Plane-wave PAW DFT in our DFT code, at the one k-point (¼, ¼, ¼) and at the film's own fixed lattice. r²SCAN found the structures, with the middle of a smooth cutoff at 330 eV in the searches and then at 540 eV. HSE06, DD-PBE0 and HISS are single points at those structures, at 510 eV. DD-PBE0 has 1/ε∞ = 0.28 of exact exchange, by the film's calculated ε∞, and HISS is a double range-separated hybrid. An even number of electrons was relaxed without spin, and then tested for a lower magnetic state in r²SCAN, but not in the hybrids. \"HSE06, relaxed\" has each structure converged again in HSE06. The search alone was at the k-point (½, ½, ½). A site is named by the metals about its O in the perfect film. A vacancy's site is the O's place that is left over when all O are matched to those by the least movement. The vacancy was relaxed at every O, and again with each near O halfway into it. Further starts came from a learned potential, which relaxed nine hard shakes at every O, and annealed the 16 lowest sites for 16 ps at up to 900 K. The neutral vacancy was relaxed at every O and about the lowest ionised forms, with metals drawn together, but had no anneal of its own, which may raise the level. A neutral form counts only if it keeps its electrons, though one that gives them to the conduction band may lie lower. A minimum or a hop wasn't kept if its atoms that move over 0.5 Å (16 or more, for a neutral form) form a chain across the cell, and so join their own images. A glass can relax for good when it's disturbed. So at low or limiting minima the defect was undone and the film relaxed, and any gain of over 0.05 eV was added back there, and at each minimum that is nearer to that film than to the first. That test can miss a gain, so a low site may still owe some of its depth to one. It can also find a gain that a form hadn't taken, which puts that form too high. A vacancy's O was put back in its own place and in other holes, 24 of them for the lowest sites. A minimum's chain across the cell was counted from the first film. But once the search had ended, up to two refused minima of charge +2 were tested further, if they lay over 0.05 eV under the lowest and had no chain as counted from a film that had relaxed for good. Each was kept if it stayed that low after more tests for a gain, and also after allowing for its change against plain vacancies in a cell four times as large. A gain that those tests found was also added back at any kept minimum that is nearer to its film than to every earlier one. The table's energies are r²SCAN single points at 540 eV on the search's structures. An O's lowest minimum may also be one that the search for hops came upon, and the low sites were searched hardest. The cell's lowest were relaxed again at 540 eV. A linear fit of ours, of the hybrids' energies to interatomic distances, then picked any further minima of charge +2 that a hybrid might put under the lowest, and up to three of those were converged too. One was passed over if it lay in another relaxed film, or if its own or a neighbour's undoing showed a gain in r²SCAN, or by that fit one of over half its depth in a hybrid. No value is the fit's. A formation energy has the Fermi level at the same method's conduction edge, with the atoms at rest, counts O from ½O₂ and H from ½H₂, and has Kumagai and Oba's correction for a charge's images, as the mean over the cell's converged structures at that charge. The level is the Fermi level at which the lowest forms that were found at the two charges tie, wherever they lie in the cell. It's counted from that edge, so one in the gap is negative. Lengths, charges and harmonic wavenumbers are r²SCAN's. In, Ga and Zn count as bonded to O within 2.65, 2.35 and 2.5 Å, and to H within 2.45, 2.2 and 2.25. A bond to O is broken or made if it passes that by 0.15 Å on both sides.", "film's_making": "The film is modelled by 8 cubic, periodic and stoichiometric cells of 162 atoms, with no surface and no hydrogen of their own. A learned potential cooled each from a melt, at 30 K/ps from 1,900 to 700 K, at no pressure. Most compositions were cooled more slowly, but those like this one then tend to crystallise. r²SCAN relaxed the cells to zero pressure, though a cube keeps a shear stress of about 1 GPa, and aged them: it put a vacancy (neutral, and +2) or a proton at each O, or a hydride beside each metal atom, relaxed, undid that and relaxed again, and kept any form that was over 0.04 eV lower with no O–O or metal–metal bond. A wider search can still find lower ones. A sputtered or ALD film isn't made so, and its structure may differ.", "known_errors": "In six cells of different compositions, r²SCAN's search for the ionised vacancy went on with more starts at every O, about 65% more hops and a longer anneal at 1,000 K, which lowered the lowest site in two, by 0.05 and 0.15 eV (2 and 10% of the long-range barrier). None of those cells was of lowered density. A minimum that is nearer to several relaxed films than to the first takes the greatest of their gains, which may be too much. At the search's own sites every method takes r²SCAN's gain, which the lowest has in about a third of the cells. Some of a site's depth in a hybrid may be a gain of the film's that r²SCAN lacks. The remaining tests were of defects at single sites in such films. Forms in five compositions were relaxed again in cells eight times as large, in r²SCAN at the lower cutoff and with no new search. Some bare vacancies then gave their electrons to the band, and fell by 0.4 to 1.5 eV (30% of r²SCAN's gap or more), so the small cell can hold forms that a film wouldn't. They were all three neutral ones whose filled level lay within 0.3 eV of the conduction edge, three of 13 from there to 0.7, and seven of nine at +1 within 0.6, but none of 13 deeper forms. With electrons kept at the defect, 39 levels moved by 0.05 eV (root mean square; 4% of that gap), and 81 formation energies by 0.06, but 20 others, in which more than five atoms move over 0.5 Å, by 0.18 (15%). At the same structures, 16 r²SCAN levels differed in VASP by 0.04 eV, and 40 formation energies by 0.07 (root mean squares; 3 and 5% of the gap). From each method's conduction edge, 29 levels lay on average 0.57 eV higher in r²SCAN than in the RPA with G₀W₀'s edge, and 0.40 higher in HSE06 (19 and 14% of G₀W₀'s gap). DD-PBE0's and HISS's differed from the RPA's by 2 and 5% of it (root mean squares), though their gaps are 17% wider.", "lab_check": "We found no measured thermodynamic level or formation energy of this defect in an amorphous film, so those and their trends with composition are unchecked. In crystalline ZnO, each method makes the vacancy deep, with no stable +1 charge, as is observed. Its filled level's depth there was 32% (1.0 eV) less than its absorption peak's energy in HSE06, which misses our bar of 0.8 eV, and 9 to 11% less in DD-PBE0 and HISS. With no bar set, 53 neutral vacancies' filled levels in amorphous InGaZnO₄ were compared with the mean optical depths of states in two sorts of transistor, which were put down to vacancies only by comparison with DFT. On average HSE06's were 17 and 31% too shallow, DD-PBE0's 36 and 13% too deep, and HISS's within 15%. HSE06's gap of amorphous InGaZnO₄ is 21% under measured ones, and DD-PBE0's and HISS's are 8 to 9% over.", "cell": {"name": "cell 2", "atoms": "In18 Ga18 Zn36 O90", "side_Å": 12.79, "film's_density_g/cm³": 5.67, "defects_per_cm³": "5e+20"}, "table_in_r²SCAN": {"columns": "the O that was taken out and its metals; after a plain relaxation, the O whose place is vacant, the furthest move of an atom in Å and the energy; and the energy of the lowest minimum that was found with the first O's place vacant. Energies are in eV, over the table's lowest.", "rows": ["72 InGa2 72 1.2 2.15 2.04", "73 InGaZn2 73 0.8 0.67 0.67", "74 InGaZn2 74 1.3 0.61 0.61", "75 GaZn2 75 0.9 2.88 2.60", "76 In2Zn2 123 1.9 1.06 1.74", "77 InGaZn2 122 2.4 2.00 3.33", "78 InZn3 78 0.5 3.08 3.07", "79 GaZn3 79 1.4 2.40 1.49", "80 In2Zn2 80 0.7 1.43 1.19", "81 InGa2Zn 81 1.1 1.87 1.87", "82 InGaZn 123 1.8 1.66 none", "83 In2Ga 83 1.0 2.65 2.65", "84 InGa2 84 1.2 2.66 2.66", "85 InGaZn2 85 0.9 1.16 0.98", "86 In2GaZn 88 2.4 0.64 1.68", "87 InGaZn2 87 0.7 0.96 0.62", "88 In2Ga 88 0.8 0.64 0.58", "89 GaZn3 104 2.1 1.11 1.12", "90 In2Zn 90 1.2 1.46 1.46", "91 InGaZn 91 0.9 1.31 1.24", "92 In2Zn2 92 0.8 1.86 1.86", "93 In2Ga 93 1.3 1.86 1.49", "94 In2Zn2 94 1.1 2.27 2.00", "95 InZn2 95 1.3 0.28 0.15", "96 In2Zn2 96 1.1 1.69 1.69", "97 GaZn2 97 1.6 2.34 1.77", "98 GaZn2 98 1.2 1.61 1.61", "99 In2Zn2 99 0.7 1.32 1.31", "100 InZn3 100 1.0 1.16 0.73", "101 InGaZn2 101 0.6 2.83 2.83", "102 InGaZn2 102 1.5 2.53 2.46", "103 InGaZn2 103 0.9 2.21 2.21", "104 In2Zn2 104 0.5 1.24 0.54", "105 Ga2Zn 105 1.0 2.49 1.79", "106 GaZn2 106 0.8 2.59 1.79", "107 In2GaZn 107 0.9 1.79 1.54", "108 In2Zn 108 0.6 0.80 0.50", "109 Zn4 109 1.2 1.91 1.91", "110 Ga2Zn 110 1.0 1.68 1.68", "111 In2Zn2 111 1.4 1.58 1.31", "112 InGaZn2 112 1.0 2.40 2.25", "113 In2Zn2 113 0.7 0.94 0.57", "114 InZn3 114 0.9 2.36 2.07", "115 InGaZn2 115 1.0 2.09 2.09", "116 In2Zn 116 0.8 2.20 1.46", "117 In2Zn2 117 1.4 2.45 2.20", "118 InGa2 118 1.1 1.76 1.06", "119 In3Zn 119 0.8 1.82 1.69", "120 InGaZn 120 0.9 1.57 1.57", "121 In2GaZn 121 0.4 2.95 1.77", "122 In3 122 0.8 2.00 2.00", "123 In2Zn2 123 0.6 0.72 0.67", "124 GaZn2 124 0.6 3.13 1.93", "125 Ga2Zn 125 1.4 0.58 0.55", "126 In3Zn 126 0.9 2.38 1.85", "127 GaZn2 127 2.0 1.26 1.26", "128 In2GaZn 123 1.9 1.15 0.53", "129 InZn3 129 0.5 2.33 1.93", "130 GaZn3 130 1.0 0.92 0.77", "131 Ga2Zn2 131 1.4 2.86 2.73", "132 In2Ga 132 1.1 2.88 2.67", "133 In2Zn2 104 2.5 1.11 1.09", "134 InZn3 134 0.7 1.28 1.28", "135 InGaZn 135 1.1 2.12 2.05", "136 InZn3 136 1.0 1.00 0.36", "137 GaZn2 137 1.0 2.47 2.02", "138 In3Zn 138 0.9 1.63 1.56", "139 InGaZn2 157 1.7 2.17 2.25", "140 InGaZn2 140 0.9 1.02 0.66", "141 InGaZn 141 1.0 0.32 0.00", "142 InGaZn 142 1.1 2.22 2.22", "143 In2Ga 143 0.9 2.64 2.64", "144 InGa2 144 1.0 2.11 1.88", "145 In3Ga 145 1.2 2.98 2.98", "146 Ga2Zn 146 0.9 3.02 2.86", "147 Ga2Zn 147 0.7 1.89 1.48", "148 Zn4 148 1.3 1.08 1.04", "149 InZn3 149 0.5 1.90 1.90", "150 Ga2Zn 150 1.0 2.79 2.77", "151 InGa2 100 2.5 1.68 none", "152 Zn4 152 0.7 2.98 2.98", "153 InGaZn2 153 0.8 2.58 2.10", "154 Ga2Zn 125 2.6 0.70 none", "155 Zn3 155 0.9 1.71 1.71", "156 Zn3 113 2.1 0.94 1.11", "157 InGaZn 157 0.6 1.92 1.13", "158 Ga2Zn 158 1.6 2.42 1.88", "159 GaZn3 159 0.7 2.19 1.44", "160 GaZn2 160 1.4 2.28 1.60", "161 Ga3 161 0.8 2.62 2.62"], "after_a_plain_relaxation": {"mean_eV": 1.83, "standard_deviation_eV": 0.73, "mean_by_metals_eV": {"In2Zn2": "1.47 at 12 sites", "In2Zn": "1.49 at 3 sites", "InGaZn": "1.59 at 7 sites", "In2GaZn": "1.63 at 4 sites", "GaZn3": "1.66 at 4 sites", "InGaZn2": "1.79 at 13 sites", "InZn3": "1.87 at 7 sites", "In3Zn": "1.94 at 3 sites", "Ga2Zn": "1.95 at 8 sites", "Zn4": "1.99 at 3 sites", "InGa2": "2.07 at 5 sites", "In2Ga": "2.14 at 5 sites", "GaZn2": "2.32 at 8 sites"}}}, "cell's_gap_eV": {"r²SCAN": 1.35, "HSE06": 2.46, "DD-PBE0": 3.45, "HISS": 3.37, "HSE06, relaxed": 2.51}, "lowest_at_charge_+2": [{"site": "O 141 (InGaZn)", "its_metals_in_the_perfect_film_(and_how_many_O_each_has)": "Ga at 1.82 Å (4 O), In at 2.03 Å (5 O), Zn at 2.03 Å (5 O)", "film's_change": {"furthest_move": "O by 1.55 Å", "move_over_0.5_Å": "13 O, 6 Zn, 1 In and 1 Ga", "bonds_broken": "2 In–O, 1 Ga–O and 8 Zn–O", "bonds_made": "3 In–O, 2 Ga–O and 7 Zn–O"}, "atoms_within_3.5_Å_xyz": "Ga -0.41 2.06 -1.09; Zn 1.63 1.03 1.43; O 0.69 2.32 0.38; O 0.00 0.81 -2.37; O -2.06 1.63 -0.31; O 2.50 -0.61 0.77; In -1.50 -2.28 0.41; O -0.13 -2.57 -1.10; O -2.46 -0.89 1.54; Ga 1.69 -1.54 2.19; O 0.26 -2.66 1.73; O 1.04 0.01 3.02; O -1.06 1.95 2.60; In -2.73 1.25 1.66; Zn 3.19 -0.91 -1.07", "formation_energy_eV": {"r²SCAN": 1.89, "HSE06": 2.2, "DD-PBE0": 3.11, "HISS": 3.34, "HSE06, relaxed": 2.26}}, {"site": "O 95 (InZn2)", "its_metals_in_the_perfect_film_(and_how_many_O_each_has)": "Zn at 1.91 Å (4 O), Zn at 1.94 Å (4 O), In at 2.04 Å (5 O)", "film's_change": {"furthest_move": "O by 1.31 Å", "move_over_0.5_Å": "5 O, 4 Zn and 1 Ga", "bonds_broken": "1 In–O, 1 Ga–O and 5 Zn–O", "bonds_made": "1 In–O, 1 Ga–O and 4 Zn–O"}, "atoms_within_3.5_Å_xyz": "Zn 0.92 -0.84 -1.39; O 1.13 1.10 -1.14; Zn -1.73 0.33 -0.96; In 0.64 1.72 0.89; O -1.41 1.24 0.83; O 1.54 -1.75 0.38; O -0.97 -1.36 -1.78; In 0.31 -2.03 2.24; O -1.27 -2.68 1.04; O 2.70 1.22 1.12; O -1.50 1.66 -2.33; Zn -0.82 -3.06 -0.72; Zn 0.31 1.90 -2.79; Zn 3.06 -0.78 1.27", "formation_energy_eV": {"r²SCAN": 2.04, "HSE06": 2.35, "DD-PBE0": 3.27, "HISS": 3.46, "HSE06, relaxed": 2.4}}, {"site": "O 141 (InGaZn)", "its_metals_in_the_perfect_film_(and_how_many_O_each_has)": "Ga at 1.82 Å (4 O), In at 2.03 Å (5 O), Zn at 2.03 Å (5 O)", "film's_change": {"furthest_move": "O by 1.49 Å", "move_over_0.5_Å": "11 O, 4 Zn, 1 In and 1 Ga", "bonds_broken": "2 In–O and 7 Zn–O", "bonds_made": "2 In–O, 2 Ga–O and 6 Zn–O"}, "atoms_within_3.5_Å_xyz": "Zn 1.58 1.04 1.35; Ga -0.44 2.11 -1.14; O 0.67 2.36 0.33; O -0.01 0.84 -2.39; O 2.48 -0.59 0.72; O -2.07 1.65 -0.32; In -1.50 -2.29 0.43; O -0.12 -2.55 -1.09; O -2.47 -0.87 1.54; Ga 1.69 -1.50 2.15; O 0.26 -2.64 1.72; O 1.07 0.06 2.98; O -1.03 1.96 2.57; In -2.72 1.25 1.66; Zn 3.18 -0.92 -1.10", "formation_energy_eV": {"r²SCAN": 2.05, "HSE06": 2.3, "DD-PBE0": 3.19, "HISS": 3.32, "HSE06, relaxed": 2.35}}], "lowest_at_charge_0,_from_217_starts": [{"site": "O 94 (In2Zn2)", "trapped_electrons": {"of_the_highest_filled_level": "In with 4 O has 27% (and gains 0.85 e), Zn with 3 O has 13% (and gains 0.23 e)", "closest_of_those_metals": "In–Zn at 2.85 Å, against 3.49 in the perfect film"}, "film's_change": {"furthest_move": "O by 0.98 Å", "move_over_0.5_Å": "2 O", "bonds_broken": "2 Zn–O", "bonds_made": "1 In–O and 1 Zn–O"}, "atoms_within_3.5_Å_xyz": "In 1.15 0.17 -1.26; Zn -1.48 1.05 -0.61; O -0.05 -0.66 1.92; Zn 0.44 1.42 1.48; O -1.43 1.85 1.21; In 0.26 -2.51 0.89; Zn -2.03 -0.66 1.62; O 2.12 -1.81 0.18; O -3.07 0.00 -0.04; O 1.38 2.80 0.39; O 1.43 -1.56 -2.55; O -1.94 -2.56 1.08; O -1.77 1.72 -2.41", "formation_energy_eV": {"r²SCAN": 2.79, "HSE06": 2.58, "DD-PBE0": 2.64, "HISS": 2.96, "HSE06, relaxed": 2.57}}, {"site": "O 116 (In2Zn)", "trapped_electrons": {"in_a_bond_whose_level_is_mixed_with_r²SCAN's_highest_valence_state,_or_lies_under_it": "In with 3 O (and gains 0.78 e), Zn with 3 O (and gains 0.39 e)", "closest_of_those_metals": "In–Zn at 2.59 Å, against 3.38 in the perfect film"}, "film's_change": {"furthest_move": "O by 1.08 Å", "move_over_0.5_Å": "3 O and 1 In", "bonds_broken": "2 In–O and 1 Zn–O", "bonds_made": "1 In–O and 1 Zn–O"}, "atoms_within_3.5_Å_xyz": "In -1.48 0.13 0.56; Zn -0.08 -0.41 -1.54; In 1.80 0.96 1.28; O -1.14 -0.81 2.46; O 1.83 -0.98 1.97; O 0.18 1.12 -2.78; O 1.35 -1.69 -2.18; O -1.96 2.18 0.96; O 3.00 0.76 -0.45; O 0.36 1.71 2.62; O 1.16 2.84 -0.81; Zn 2.07 1.67 -2.02; Ga 0.47 -1.64 2.97; O -1.17 -1.47 -2.92", "formation_energy_eV": {"r²SCAN": 2.86, "HSE06": 2.61, "DD-PBE0": 2.65, "HISS": 2.89, "HSE06, relaxed": 2.61}}], "level_(+2/0)_from_the_conduction_edge_eV": {"r²SCAN": 0.45, "HSE06": 0.19, "DD-PBE0": -0.23, "HISS": -0.21, "HSE06, relaxed": 0.15}, "methods_agree_on_its_sign": false, "notes": ["The defect was undone at 71 minima of charge +2, and gains of up to 0.81 eV were added back at 58 of all 577.", "In the search's r²SCAN a refused minimum lay 0.28 eV (21% of the long-range barrier) under the lowest site, in a film that had relaxed for good, with the gain that was then known added back. It wasn't kept, as its own or a neighbouring minimum's test found a still lower film, though it may not have taken all that gain."], "run_times": ["rough r²SCAN relaxations of a search, in our DFT code, 113 runs (161 atoms): 164 to 3,330 s each on 4 vCPUs (AMD EPYC, Intel Xeon).", "relaxations with a learned potential, and not DFT, 2 runs (161 atoms): 43 to 63 s each on one shared H100.", "anneals by molecular dynamics, and relaxations with a learned potential, and not DFT, 2 runs (161 atoms): 326 to 339 s each on one shared H100.", "r²SCAN single points at the search's sites, with the search for lower states, in our DFT code, 7 runs (161 atoms): 663 to 2,752 s each on 8 vCPUs (AMD EPYC, Intel Xeon).", "r²SCAN relaxation and single point, in our DFT code, 7 runs (161 to 162 atoms): 136 to 641 s each on 8 vCPUs (AMD EPYC, Intel Xeon).", "single points in HSE06, DD-PBE0, HISS, with the search for lower states, in our DFT code, 18 runs (161 atoms): 38 to 55 s each on one H100.", "HSE06 relaxation and single point, in our DFT code, 5 runs (161 atoms): 23 to 29 s each on one H100.", "single points in HSE06, DD-PBE0, HISS, with the search for lower states, in our DFT code (162 atoms): 46 s on one H200.", "HSE06 relaxation and single point, in our DFT code (162 atoms): 19 s on one H200.", "rough r²SCAN relaxations of a search, in our DFT code (162 atoms): 45 s on 8 vCPUs (AMD EPYC).", "single points in r²SCAN, HSE06, DD-PBE0, HISS, with the search for lower states, in our DFT code (162 atoms): 120 s on one H200.", "single points in HSE06, with the search for lower states, in our DFT code (162 atoms): 39 s on one H200.", "HSE06 relaxation and single point, in our DFT code (161 atoms): 324 s on 16 vCPUs (AMD EPYC).", "the whole cell's rough r²SCAN force constants, by finite differences, in our DFT code, 14 runs (161 atoms): 121 to 159 s each on one H100.", "single points in HSE06, DD-PBE0, HISS, with the search for lower states, in our DFT code (161 atoms): 635 s on 16 vCPUs (AMD EPYC).", "r²SCAN saddle search and single point, in our DFT code, 13 runs (161 atoms): 170 to 333 s each on 8 vCPUs (AMD EPYC, Intel Xeon).", "HSE06 saddle search and single point, in our DFT code, 11 runs (161 atoms): 28 to 49 s each on one H100.", "the whole cell's rough r²SCAN force constants, by finite differences, in our DFT code, 3 runs (161 atoms): 6,640 to 7,668 s each on 4 vCPUs (AMD EPYC).", "the molecule O₂ in each method, in our DFT code (2 atoms): 54 s on one H200."]}